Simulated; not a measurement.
{"formula": "MnTeS", "space_group": "F-43m", "property": "magnetocrystalline anisotropy and orbital moments", "method": {"name": "r²SCAN with spin–orbit coupling, in the projected form, by second variation, without the spins' canting", "program": "dft", "known_error": "On insulators with first-row d³ or high-spin d⁵ ions in our tests, it missed the measured anisotropy by up to 0.35 meV per magnetic atom. On eight of those in the DFT code, second variation missed by up to 0.13 meV, which was half of that crystal's measured value, and gave the wrong sign for one with a tiny anisotropy. r²SCAN has no unique form for spins that can tilt. On 60 random magnets with small cells, in the DFT code but with older PAW data and coarser k-meshes, the spin–orbit part in its multicollinear form, which we trust less, differed from the projected form's by a median of 21%, and had the other sign for 6."}, "notes": ["These values belong to the calculated collinear order, which may well not be the real one, and another order would have others.", "None of the insulators with first-row d³ or high-spin d⁵ ions that we set against measurement had a measured anisotropy over 0.3 meV per magnetic atom. Where the calculated one was larger, PBE and r²SCAN have differed by as much as a factor of two or three.", "The anisotropy is for 0 K, and includes the dipolar energy. We haven't tested the orbital moments against measurements.", "The remaining notes are on the crystal's structure and ground state.", "r²SCAN can choose the wrong magnetic order, or give one to a crystal that really has none."], "caution": "The crystal's structure or ground state is in some doubt; see the notes after the results.", "structure": {"cell": {"a": 10.359}, "sites": [["Mn", "16e", 0.1088, 0.1088, 0.1088], ["Te", "16e", 0.3712, 0.3712, 0.3712], ["S", "16e", 0.8828, 0.8828, 0.8828]], "relaxed_in": "r²SCAN", "starting_structure": "a guess, made by putting other elements into another crystal's structure, and relaxing or resizing it with learned potentials"}, "values": {"anisotropy_constant_MJ_per_m3": 2.9, "anisotropy_energy_meV_per_magnetic_atom": 1.3, "easy_axis": "c", "direction_is_clear_of_the_known_error": true, "orbital_moments_μB": {"spins along c": {"Mn": 0.023, "Te": 0.037}, "spins along a": {"Mn": 0.019, "Te": 0.035}}}, "ground_state": {"method": "r²SCAN", "program": "dft", "energy_above_hull_meV_per_atom": 139, "magnetic_order": "antiferromagnetic"}, "notes_on_the_results": {"notes": ["In the calculated order, spins are opposed in 2/3 of the Mn–Mn pairs at 3.19 Å and in none at 4.14 Å. The real crystal's pattern can be another.", "Spin–orbit coupling is added to the collinear state by second variation. In r²SCAN the spin moments within atomic spheres are Mn ±3.25, Te ±0.31 μB. The magnetic atoms are taken to be those of Mn. Without spin–orbit coupling, and on a rough k-mesh, the gap is about 0.1 eV.", "The easy axis is c. Spins at right angles to it, along a, cost 1.26 meV per magnetic atom more, so K = 2.90 MJ/m³, to within about 0.08 from the k-points and their smearing. The order has less symmetry than the crystal, and this is for the domain whose spins are reversed by the shortest step along [011] and kept by that along [110].", "In meV per magnetic atom, the energy along a less that along c is made of +1.29 from spin–orbit coupling in second variation and −0.03 from the dipolar fields between the atoms (without a sample's shape). Half the change in each element's spin–orbit energy is Mn −0.05, Te +1.34, S −0.03. That splits what two elements cause together equally between them, and would add up to the first part if second order were exact.", "Orbital moments are means over a site's atoms, projected on orthogonalised (Löwdin) atomic orbitals, in second variation, and positive where parallel to the atom's spin.", "The dipolar part is summed over the spin density of the run without spin–orbit coupling. It leaves out each atom's field on itself, taking an atom to be all the points that lie nearest to it.", "In its projected form, r²SCAN sees the spin density only along the direction that is being tested, so a tilt of the spins away from that direction has no exchange field. Symmetry lets the spins cant when they lie along some of these directions. The projected form leaves out the energy of that canting, which can exceed the whole anisotropy, and reverse its sign. Second variation in the multicollinear form, which includes canting but can also give an ion a false anisotropy, above all one of spin ½, would make the whole energy along a less that along c +1.26 meV per magnetic atom, in place of +1.26.", "The finest k-mesh has 864 points, with a smearing of 0.05 eV. The directions are compared by their free energies at that smearing. The PAW data and the cutoff, of 528 eV, are the defaults of the DFT code.", "The remaining notes are on the crystal's structure and ground state.", "In its magnetic order, a distortion strains the crystal by up to 2.6% and shifts atoms by up to 0.09 Å, which is averaged out in the structure that is given.", "Calculated moments can open a gap as narrow as this crystal's in one that is really a metal, as r²SCAN's do in TaSe₂, though a real gap may also be wider."]}, "run_times": {"this_property": ["r²SCAN single point (24 atoms, 32 k-points, spin-polarised): 15 s on 8 vCPUs (Intel Xeon).", "NumPy and SciPy, dipolar sum over the spin density: 11 s on 8 vCPUs (Intel Xeon).", "r²SCAN single point with force-theorem magnetic anisotropy, continued from the converged state, 4 runs (24 atoms, 32 k-points, spin-polarised): from 61 s to 5.8 min (864-point k-mesh for the non-self-consistent bands) on 8 vCPUs (Intel Xeon), summing to 14 min.", "Together these used 1.9 vCPU-hours."]}}